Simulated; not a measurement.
{"formula": "DyRh3C", "space_group": "Pm-3m", "property": "optical response and colour of a metal", "method": {"name": "r²SCAN", "program": "our DFT code", "known_error": "In our tests on 21 metals, its reflectance near 633 nm missed the measured one by 4 percentage points in the median, but by 19 to 28 in copper, TiN and AuAl₂, and in an earlier test by 38 in VN."}, "notes": ["The spectrum is that of independent particles, without local fields or spin–orbit coupling. The free electrons' damping isn't calculated, but taken as 0.1 eV. The transitions between bands are smeared by 0.1 eV, and their lifetimes, which would smooth peaks and dips, are left out.", "A reflectance is a flat surface's at normal incidence, and the colour is that of its mirror reflection in daylight. They and ε are means over polarisations. The film is free-standing and has that mean ε, and the sunlight is AM1.5G. The sphere is far smaller than the wavelength, and a value for a range is a mean over photon energy. The dip is the lowest clear local minimum from 390 to 750 nm, and its place is only rough.", "The 4f electrons of Dy are held in the core, so every transition from or to them is missing.", "The lowest plasmon is taken as the first energy at which ε₁ rises through zero with an ε₂ under 2, or under 5 if that zero is sharp. The strongest peak of energy loss can lie far higher.", "The remaining notes are on the crystal's structure and ground state.", "Dy is calculated as trivalent, with its 4f electrons held in the core, so their moment and levels are left out. Its PAW file is pslibrary's, regenerated with an added f projector that was set by agreement with VASP."], "values": {"unscreened_plasma_energy_of_free_electrons_eV": 2.09, "lowest_plasmon_eV": 7.75, "interband_onset_eV": null, "reflectance_percent": {"450 nm": 52, "550 nm": 55, "633 nm": 50, "650 nm": 49}, "permittivity_at_633_nm": {"ε1": 16, "ε2": 21}, "dip_in_reflectance": {"wavelength_nm": 740, "reflectance_percent": 49}, "interband_ε2": {"0.5 eV": 19, "0.75 eV": 22, "1 eV": 24, "1.25 eV": 28, "1.5 eV": 24, "2 eV": 21, "3 eV": 17, "5 eV": 12}, "colour_CIELAB": {"L*": 79, "a*": -6, "b*": 0, "C*": 6}, "sunlight_absorbed_by_an_opaque_piece_percent": 48, "daylight_through_a_10_nm_film_percent": 16, "absorption_of_a_small_sphere_in_water_um2_per_um3": {"400 to 700 nm": 11, "700 to 1350 nm": 3.6}, "mean_interband_ε2_from_800_to_2500_nm": 24}, "structure": {"cell": {"a": 4.143}, "sites": [["Dy", "1a", 0, 0, 0], ["Rh", "3c", 0, 0.5, 0.5], ["C", "1b", 0.5, 0.5, 0.5]], "relaxed_in": "r²SCAN", "starting_structure": "a calculated one from the Materials Project"}, "ground_state": {"method": "r²SCAN", "program": "our DFT code", "energy_above_hull_meV_per_atom": 17, "magnetic_order_without_4f_moments": "none"}, "notes_on_the_results": {"notes": ["The mean ε₁ first rises through zero at 0.29 eV, but with an ε₂ of 32 that is too damped to count as a plasmon. The lowest zero that is sharp, or has little loss, is the plasmon at 7.75 eV.", "Up to 8 eV, the mean ε₂ of the transitions between bands has local peaks of 29 at 1.2 eV, 31 at 2.4 eV and 16 at 4.6 eV. It is already over 1 at 0.3 eV, the lowest energy that is looked at, so no onset is given. A clear window, in which it stays under 1 just above the plasmon, is looked for only where the plasmon lies under 5 eV.", "Between 0.5 and 5 eV, a small sphere of it in water absorbs with its most prominent peak at 3.49 eV, where its cross-section for each volume is 31 μm² per μm³ and ε is 0.84 + 10i. By 5 eV that cross-section has risen further, to 43. The sphere's plasmon needs ε₁ near −3.5 and a small ε₂."]}, "run_times": {"this_property": ["Our DFT code, r²SCAN single point with independent-particle optics (5 atoms, 864 k-points, 43 empty bands): 1.9 min on 4 vCPUs (AMD EPYC)."]}}